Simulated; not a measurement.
{"property": "core-level binding energies and their shifts (XPS)", "molecule": "Fe(CO)5", "molecule_name": "pentacarbonyliron", "structure_from": "One conformer of a single free molecule, which r²SCAN+rVV10 in our DFT code relaxed from the learned potential OrbMol's. Some such vapours are largely dimers, and some of these compounds may never have been made.", "series": ["Core levels of the metal carbonyls, as free molecules, changing the metal", "Core levels of compounds of Fe, as free molecules, changing the ligands"], "definition": "A binding energy is the energy that takes one electron out of that atom's core shell, with the other electrons relaxed and the nuclei held, as in the main line of an X-ray photoelectron spectrum (XPS). It counts from the vacuum level. A shift is this line less the other, so that a positive one is a higher binding energy. Its initial-state part is the change in the depth of the shell's Kohn–Sham level without a hole, and its final-state part is the rest, which is negative where the hole is better screened. Satellites, multiplets and vibrations are left out.", "method": "Plane-wave PAW DFT in VASP 6.6.1, in r²SCAN, HSE06, RPBE and PBEsol, all on that one structure, with a cutoff of 450 eV, real-space projectors, Gaussian smearing of 0.05 eV and a cube 16 Å wide, with the Coulomb kernel cut off. The PAW files are Fe_sv_GW, C and O. Each energy is the difference of two self-consistent total energies, with and without the hole (ΔSCF). The hole is spherical and has no spin, and the rest of the core is frozen. The runs have no spin. The electron leaves the molecule. With a hole the bands' fillings are held, with few or no empty bands, so VASP's warnings of too few bands and of their order are expected. The energy is minimised until a step gains under 3 meV, or for at most 40 steps (twice, if those still gain over 30), in PBEsol from the ground state's orbitals, and then in each other functional from the last one's. That aims at the state which grows out of the ground state, though where the hole pulls an empty level down, electrons can drift into it. Charges are Bader's, from critic2, and count the hole's own. They're only a rough guide to a shift, since a hole makes its atom's basin swell, and the border between two atoms of one element moves easily.", "scale": "The calculation gives only differences, so each functional is made to match one measured line of each element, which no shift depends on: Fe 2p3/2 at 706.8 eV from the Fermi level in LaFePO (as given by Kamihara et al., 2008), with HSE06 made to match r²SCAN on Fe(CO)5 gas instead; C 1s at 290.84 eV in CH4 gas (as given by Wang and Chong, 2025); O 1s at 539.9 eV in H2O gas (as given by Ozaki et al., 2016). ", "known_errors": "Our lab check was on free molecules. r²SCAN missed 90 measured shifts between two gases or two atoms of one by 0.14 eV on average, or 7% of their mean size (HSE06 by 0.16 eV, RPBE by 0.21 eV and PBEsol by 0.17 eV), and by 0.8 at most, and had the right sign in 86 of the 86 of 0.2 eV or more. That met our own marks. A transition metal's own line in a compound is less sure: r²SCAN missed 6 measured shifts of Ti, Cr, Fe and Co between gases by 0.45 eV on average, or 18% (HSE06 by 0.30 eV). The scale of Fe is set in a metallic crystal, and carries over to other materials less well. On such scales r²SCAN's binding energies of gases were off from measurements by -0.1 to +0.1 eV for Sn, -1.2 to -0.3 eV for Ti, -1.1 to -0.3 eV for Cr, +0.3 to +0.4 eV for Fe and +0.2 to +0.9 eV for Co (at most 0.3%), and no other element was tested. A distance between such a line and another element's has that error too, and shifts between like compounds should be surer. On the molecules by which we chose the PAW files, r²SCAN's shifts differed on average from those of all-electron PySCF, whose whole core relaxes, by 0.02 eV for Fe (1%; 2 molecules; 0.02 eV in the final-state part alone), 0.05 eV for C (1%; 10 molecules; 0.03 eV in the final-state part alone) and 0.03 eV for O (2%; 8 molecules; 0.05 eV in the final-state part alone). A line also depends on its structure: bonds 0.02 Å shorter moved one molecule's Hf 4f by 0.22 eV.", "second_code": "PySCF repeated the shifts on the same structures, also with a spherical hole that has no spin, but always in the line's own shell, and with the whole core relaxed. Its r²SCAN has all electrons, scalar relativity (X2C), and Dyall's triple-zeta basis, with its core functions on the hole's atom. That missed 84 of our check's measured shifts by 0.14 eV on average, or 7%, where VASP's r²SCAN missed them by 0.13.", "lines": [{"line": "Fe 2p3/2", "atom": "Fe1", "which_is": "Fe bonded to 5 C", "atoms_like_it_with_itself": 1, "bond_lengths_ang": {"C": [1.79, 1.79, 1.79, 1.79, 1.79]}, "binding_energy_eV": {"r²SCAN": 716.21, "HSE06": 716.21, "RPBE": 715.94, "PBEsol": 716.07}, "in_r²SCAN": {"bader_charge_without_and_with_the_hole_e": [0.73, 0.69]}}, {"line": "C 1s", "atom": "C2", "which_is": "C bonded to O and Fe", "atoms_like_it_with_itself": 3, "bond_lengths_ang": {"O": [1.14], "Fe": [1.79]}, "binding_energy_eV": {"r²SCAN": 293.77, "HSE06": 294.06, "RPBE": 293.44, "PBEsol": 293.79}, "shifts": [{"from": "free CH4's C bonded to 4 H", "eV": {"r²SCAN": 2.93, "HSE06": 3.22, "RPBE": 2.6, "PBEsol": 2.95}, "initial-state_part_in_r²SCAN_eV": 4.27, "final-state_part_in_r²SCAN_eV": -1.34}], "that_shift_in_PySCF": {"eV": {"r²SCAN": 2.88}}, "in_r²SCAN": {"bader_charge_without_and_with_the_hole_e": [0.97, 0.42]}}, {"line": "C 1s", "atom": "C3", "which_is": "C bonded to O and Fe", "atoms_like_it_with_itself": 2, "bond_lengths_ang": {"O": [1.14], "Fe": [1.79]}, "binding_energy_eV": {"r²SCAN": 294.26, "HSE06": 294.61, "RPBE": 293.9, "PBEsol": 294.23}, "shifts": [{"from": "free CH4's C bonded to 4 H", "eV": {"r²SCAN": 3.42, "HSE06": 3.77, "RPBE": 3.06, "PBEsol": 3.39}, "initial-state_part_in_r²SCAN_eV": 4.68, "final-state_part_in_r²SCAN_eV": -1.26}], "that_shift_in_PySCF": {"eV": {"r²SCAN": 3.36}}, "in_r²SCAN": {"bader_charge_without_and_with_the_hole_e": [1.01, 0.46]}}, {"line": "O 1s", "atom": "O4", "which_is": "O bonded to C", "atoms_like_it_with_itself": 3, "bond_lengths_ang": {"C": [1.14]}, "binding_energy_eV": {"r²SCAN": 539.9, "HSE06": 539.87, "RPBE": 539.69, "PBEsol": 539.93}, "shifts": [{"from": "free H2O's O bonded to 2 H", "eV": {"r²SCAN": 0.0, "HSE06": -0.03, "RPBE": -0.21, "PBEsol": 0.03}, "initial-state_part_in_r²SCAN_eV": 2.37, "final-state_part_in_r²SCAN_eV": -2.37}], "that_shift_in_PySCF": {"eV": {"r²SCAN": -0.03}}, "in_r²SCAN": {"bader_charge_without_and_with_the_hole_e": [-1.14, -0.66]}}, {"line": "O 1s", "atom": "O5", "which_is": "O bonded to C", "atoms_like_it_with_itself": 2, "bond_lengths_ang": {"C": [1.14]}, "binding_energy_eV": {"r²SCAN": 540.36, "HSE06": 540.36, "RPBE": 540.11, "PBEsol": 540.33}, "shifts": [{"from": "free H2O's O bonded to 2 H", "eV": {"r²SCAN": 0.47, "HSE06": 0.46, "RPBE": 0.21, "PBEsol": 0.43}, "initial-state_part_in_r²SCAN_eV": 2.76, "final-state_part_in_r²SCAN_eV": -2.29}], "that_shift_in_PySCF": {"eV": {"r²SCAN": 0.43}}, "in_r²SCAN": {"bader_charge_without_and_with_the_hole_e": [-1.13, -0.66]}}], "agreement_of_the_functionals": {"shifts_whose_sign_they_agree_on": 3, "shifts_whose_sign_they_disagree_on": 0, "other_shifts_within_0.1_eV_of_zero_in_one_or_more": 1, "their_mean_span": "0.45 eV, or 27% of the shifts' mean size"}, "structure": {"about": "In Å. The atoms with lines are numbered.", "atoms": ["Fe1 0.00 0.00 0.00", "C2 0.80 -0.29 -1.57", "C3 1.27 1.19 0.43", "O4 -2.04 2.09 0.22", "O5 2.07 1.95 0.71", "C -1.26 -1.20 -0.42", "O -2.06 -1.97 -0.68", "O 1.31 -0.48 -2.58", "C -1.25 1.27 0.13", "C 0.44 -0.98 1.43", "O 0.73 -1.60 2.34"]}, "run_times": ["a molecule's ground state and core hole in PySCF, in r²SCAN, 5 runs (11 atoms): 259 to 356 s each on 16 vCPUs (AMD EPYC, Intel Xeon)."]}